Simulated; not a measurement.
{"property": "core-level binding energies and their shifts (XPS)", "surface": "4H-SiC(000-1), with one H on each top C atom", "species": "O (oxygen atom), adsorbed whole. It is bonded to 1 C and 1 Si of the surface. Within the slab 1 Si–C bond opened.", "structure_from": "r²SCAN+rVV10 in our DFT code relaxed it, after a search with a learned potential. It's the lowest structure found in which the adsorbate stays whole, but the search also met a lower product of a reaction. In that functional it lies at -3.45 eV from the clean slab and the free adsorbate.", "series": ["Core levels after adsorption of single atoms on 4H-SiC(000-1), with one H on each top C atom, changing the element", "Core levels after adsorption of OHx on 4H-SiC(000-1), with one H on each top C atom, changing the number of H", "Core levels after adsorption of O on the H-ended close-packed faces of group IV, changing the crystal"], "slab": "The slab was cut from the bulk crystal, with 4 bilayers and an H-capped back. The lowest bilayer and its H are held. Here its cell has 48 Si, 48 C, 24 H and O in all, on 0.98 nm², which makes 1.02 of the added species per nm². It ends on a hexagonally stacked bilayer, which is one of this polytype's two sorts of terrace.", "definition": "A binding energy is the energy that takes one electron out of that atom's core shell, with the other electrons relaxed and the nuclei held, as in the main line of an X-ray photoelectron spectrum (XPS). It counts from the clean face's vacuum level, with the substrate's own lines held where they are on the clean face, as spectra are aligned in practice. A measured spectrum counts from the sample's Fermi level, and so lies several eV lower, so it's the distances between the lines here, the substrate's included, that compare with one. A shift is this line less the other, so that a positive one is a higher binding energy. Its initial-state part is the change in the depth of the shell's Kohn–Sham level without a hole, and its final-state part is the rest, which is negative where the hole is better screened. Satellites, multiplets and vibrations are left out.", "method": "Plane-wave PAW DFT in VASP 6.6.1, in r²SCAN, HSE06 and PBEsol, all on that one structure, with a cutoff of 450 eV, real-space projectors, Gaussian smearing of 0.05 eV, the Γ point, and the Coulomb kernel cut off across the vacuum. The PAW files are Si_GW, C, H and O. Each energy is the difference of two self-consistent total energies, with and without the hole (ΔSCF). The hole is spherical and has no spin, and the rest of the core is frozen. The runs have no spin. The electron leaves the slab. Our own classical correction turns the thin slab, with a hole in every cell, into a thick solid with one hole. It treats the hole as a charge in a layered dielectric (after Komsa and Pasquarello, Phys. Rev. Lett. 110, 095505, 2013), whose permittivity is the slab's own answer to a field in r²SCAN. With a hole the bands' fillings are held, with few or no empty bands, so VASP's warnings of too few bands and of their order are expected. The energy is minimised until a step gains under 3 meV, or for at most 16 steps (twice, if those still gain over 30), in PBEsol from the ground state's orbitals, and then in each other functional from the last one's. That aims at the state which grows out of the ground state, though where the hole pulls an empty level down, electrons can drift into it. Charges are Bader's, from critic2, and count the hole's own. They're only a rough guide to a shift, since a hole makes its atom's basin swell, and the border between two atoms of one element moves easily. So a species' gain of Bader electrons overstates what the hole draws from the slab, most of all where its atom is bonded to the surface. A bond here is a distance within about 0.4 Å of the sum of two covalent radii.", "scale": "The calculation gives only differences, so each functional is made to match one measured line of each element, which no shift depends on: O 1s at 539.9 eV in H2O gas (as given by Ozaki et al., 2016); Si 2p3/2 at 107.1 eV in SiH4 gas (our estimate from the 107.3 eV that Ozaki et al., 2016 give for Si 2p, which we take for the doublet's centre); C 1s at 290.84 eV in CH4 gas (as given by Wang and Chong, 2025).", "known_errors": "Our lab check was on bare and ended faces of Si, Ge, diamond and SiC, small organic molecules on Si and Ge, and bare III–V faces. r²SCAN missed 31 measured shifts between two lines of one element in one sample by 0.12 eV on average, or 25% of their mean size (HSE06 by 0.12 eV and PBEsol by 0.14 eV), and by 0.6 at most, and had the right sign in 24 of the 25 of 0.2 eV or more. It missed 6 distances between lines of unlike elements by 0.17 eV on average, or 0.06% (HSE06 by 0.16 eV and PBEsol by 0.24 eV), and by 0.3 at most. In a change of those from one species or surface to another it missed by 0.23 eV, or 25% of the changes' mean size. That met our own marks. On the molecules by which we chose the PAW files, r²SCAN's shifts differed on average from those of all-electron PySCF, whose whole core relaxes, by 0.03 eV for O (2%; 8 molecules; 0.05 eV in the final-state part alone), 0.18 eV for Si (7%; 6 molecules; 0.11 eV in the final-state part alone) and 0.05 eV for C (1%; 10 molecules; 0.03 eV in the final-state part alone). In tests on a few insulators and semiconductors, a line moved by 0.03 eV on average and 0.16 at most with the holes twice as far apart, at the same coverage (21 holes, in PBEsol); by 0.03 eV on average and 0.10 at most with a thicker slab (9 holes, in PBEsol); by 0.01 eV on average and 0.08 at most with a finer k-mesh (15 holes, in PBEsol); by 0.03 eV on average and 0.13 at most with a cutoff of 600 eV and exact projectors (9 holes, in r²SCAN). Between our thin slabs of one compound, the distance of the substrate's own lines from each other varies by up to about 0.4 eV (0.7 in SrTiO₃). No shift of a surface species from a free molecule was checked against measurements, and such a one also has the error of the face's vacuum level. The lines are for this coverage, and include the field of the species in the other cells. In three PBEsol tests outside metals, a quarter of the coverage moved a line by 0.14 to 0.37 eV, or 14 to 27% of the species' change to the vacuum level. A line also depends on its structure: bonds 0.02 Å shorter moved one molecule's Hf 4f by 0.22 eV.", "substrate": {"about": "Its own lines are of a hole on one atom near the clean slab's middle, which is only 4 Å under its outermost atoms, moved by their initial-state shifts to the mean of that element's atoms there.", "binding_energy_eV": {"Si 2p3/2": {"r²SCAN": 103.43, "HSE06": 103.45, "PBEsol": 103.44}, "C 1s": {"r²SCAN": 285.88, "HSE06": 285.97, "PBEsol": 286.14}}, "electronic_permittivity_in_the_slab's_middle_in_r²SCAN": 6.7, "change_of_the_vacuum_level_from_the_clean_face's_in_r²SCAN_eV": 0.31}, "lines": [{"line": "O 1s", "atom": "O1", "which_is": "O, bonded to C and Si of the surface", "atoms_like_it_with_itself": 1, "bond_lengths_ang": {"surface C": [1.4], "surface Si": [1.65]}, "height_over_the_clean_face's_outermost_heavy_atom_ang": 0.7, "binding_energy_eV": {"r²SCAN": 534.64, "HSE06": 534.59, "PBEsol": 534.77}, "shifts": [{"from": "free H2O's O bonded to 2 H", "eV": {"r²SCAN": -5.26, "HSE06": -5.31, "PBEsol": -5.13}, "initial-state_part_in_r²SCAN_eV": -1.55, "final-state_part_in_r²SCAN_eV": -3.71}], "in_r²SCAN": {"bader_charge_without_and_with_the_hole_e": [-1.39, -0.81], "species'_gain_of_bader_electrons_with_the_hole": 0.42, "correction_for_the_hole's_images_already_included_eV": 3.05}}, {"line": "Si 2p3/2", "atom": "Si2", "which_is": "surface Si bonded to 3 C, and to O of the species", "atoms_like_it_with_itself": 1, "bond_lengths_ang": {"C": [1.84, 1.84, 1.92], "species O": [1.65]}, "height_over_the_clean_face's_outermost_heavy_atom_ang": -0.5, "binding_energy_eV": {"r²SCAN": 103.89, "HSE06": 103.91, "PBEsol": 103.88}, "shifts": [{"from": "the substrate's own line", "eV": {"r²SCAN": 0.45, "HSE06": 0.46, "PBEsol": 0.44}, "initial-state_part_in_r²SCAN_eV": 0.07, "final-state_part_in_r²SCAN_eV": 0.38}], "in_r²SCAN": {"bader_charge_without_and_with_the_hole_e": [2.86, 2.12], "correction_for_the_hole's_images_already_included_eV": 2.94}}, {"line": "C 1s", "atom": "C3", "which_is": "surface C bonded to H and 2 Si, and to O of the species", "atoms_like_it_with_itself": 1, "bond_lengths_ang": {"H": [1.1], "Si": [1.87, 1.87], "species O": [1.4]}, "height_over_the_clean_face's_outermost_heavy_atom_ang": 0.3, "binding_energy_eV": {"r²SCAN": 287.88, "HSE06": 287.93, "PBEsol": 288.04}, "shifts": [{"from": "the substrate's own line", "eV": {"r²SCAN": 2.0, "HSE06": 1.97, "PBEsol": 1.89}, "initial-state_part_in_r²SCAN_eV": 1.39, "final-state_part_in_r²SCAN_eV": 0.61}], "in_r²SCAN": {"bader_charge_without_and_with_the_hole_e": [-0.81, -1.12], "correction_for_the_hole's_images_already_included_eV": 3.02}}], "agreement_of_the_functionals": {"shifts_whose_sign_they_agree_on": 3, "shifts_whose_sign_they_disagree_on": 0, "their_mean_span": "0.10 eV, or 4% of the shifts' mean size"}, "clean_face's_top_atoms'_binding_energies_in_r²SCAN_eV": ["C bonded to H and 3 Si, 0.0 Å deep: 286.50", "Si bonded to 4 C, 0.6 Å deep: 103.62"], "structure": {"about": "In Å, with z along the outward normal. The atoms with lines are numbered, and the rest of the species and the slab's nearest atoms follow.", "cell_ang": [[10.652, 0.0, 0.0], [-5.326, 9.225, 0.0], [0.0, 0.0, 21.0]], "atoms": ["O1 0.00 0.00 0.00", "Si2 -0.57 -0.99 -1.18", "C3 0.67 1.16 -0.40", "H 0.98 1.69 0.51", "C -2.34 -0.86 -0.71", "C 0.42 -2.46 -0.71", "Si -0.44 2.39 -1.28", "Si 2.29 0.81 -1.29", "C -0.45 -0.78 -3.09", "H -2.36 -0.86 0.39", "H 0.43 -2.47 0.38", "C 3.17 2.34 -0.73", "C 0.45 3.92 -0.73", "H 3.18 2.34 0.37", "H 0.44 3.92 0.37", "Si -3.18 -2.37 -1.32", "Si -0.46 -3.94 -1.33", "Si 2.19 -2.33 -1.30", "Si -3.11 0.73 -1.30", "Si -2.23 -0.79 -3.80", "Si 0.43 -2.32 -3.80", "C -2.21 2.26 -0.70", "C 3.07 -0.78 -0.70", "H -2.22 2.26 0.40", "H 3.07 -0.79 0.40", "C -0.45 2.30 -3.17", "C 2.22 0.76 -3.17"]}, "run_times": ["the ground state of a slab in VASP, in PBEsol and then r²SCAN and then HSE06, with its answer to a field (121 atoms): 819 s on 16 vCPUs (AMD EPYC).", "a core hole of a slab in VASP, in PBEsol and then r²SCAN and then HSE06, 3 runs (121 atoms): 303 to 485 s each on 16 vCPUs (AMD EPYC, Intel Xeon)."]}